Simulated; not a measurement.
{"formula": "Zr3Co3Si", "space_group": "C2/m", "property": "electric field gradients and quadrupole couplings", "method": {"name": "r²SCAN", "program": "dft", "known_error": "In our tests on 74 crystals, none a known magnet or with a U, 83 quadrupole couplings lay typically 10% from the measured ones, but small ones can be far off, and in four salts with nearly degenerate d orbitals Fe's Mössbauer splittings were mostly 1.6 to 3 times too large."}, "notes": ["The gradients are for atoms at rest. Vzz is the tensor's principal value of largest size. A coupling is the size of eQVzz/h, for the isotope's tabulated quadrupole moment Q (Stone, IAEA, INDC(NDS)-0833, 2021). A site's number counts its element's sites in the structure's order.", "The gradients are those of the magnetic state, whose order, uneven filling of the orbitals or slight distortion can give a site a gradient or an asymmetry that the structure's symmetry forbids. Where it makes a site's atoms differ, the largest is given. An NQR line leaves out the hyperfine field of that order, which would split it.", "The remaining notes are on the crystal's structure and ground state.", "r²SCAN puts the magnetic metals Cr, Fe and Co too low in energy beside many of their compounds, so one that has been made can seem unstable, most of all where that element is among its competing phases.", "r²SCAN can give a metal moments that are too large, or that the real one lacks, and can choose the wrong order."], "caution": "Some of these results are doubtful; see the notes after them.", "structure": {"cell": {"a": 9.945, "b": 3.296, "c": 14.219, "beta": 106.88}, "sites": [["Zr", "4i", -0.0065, 0, 0.3779], ["Zr", "4i", 0.108, 0, 0.9254], ["Zr", "4i", 0.232, 0, 0.2187], ["Co", "4i", 0.3415, 0, 0.4724], ["Co", "4i", 0.3848, 0, 0.9257], ["Co", "4i", 0.4909, 0, 0.7695], ["Si", "4i", 0.2867, 0, 0.6277]], "relaxed_in": "r²SCAN", "starting_structure": "a calculated one from the Alexandria database"}, "values": {"sites": {"Zr1": {"Vzz_1e21_V_per_m2": 3.1, "asymmetry": 0.67, "isotope": "91Zr", "quadrupole_coupling_size_MHz": 13.2, "highest_NQR_line_MHz": 3.68}, "Zr2": {"Vzz_1e21_V_per_m2": -1.16, "asymmetry": 0.41, "isotope": "91Zr", "quadrupole_coupling_size_MHz": 4.94, "highest_NQR_line_MHz": 1.44}, "Zr3": {"Vzz_1e21_V_per_m2": 2.44, "asymmetry": 0.43, "isotope": "91Zr", "quadrupole_coupling_size_MHz": 10.4, "highest_NQR_line_MHz": 3.01}, "Co1": {"Vzz_1e21_V_per_m2": 4.29, "asymmetry": 0.56, "Vzz_axis": "along b", "isotope": "59Co", "quadrupole_coupling_size_MHz": 43.6, "highest_NQR_line_MHz": 9.04}, "Co2": {"Vzz_1e21_V_per_m2": 6.39, "asymmetry": 0.49, "Vzz_axis": "along b", "isotope": "59Co", "quadrupole_coupling_size_MHz": 64.9, "highest_NQR_line_MHz": 13.6}, "Co3": {"Vzz_1e21_V_per_m2": 6.52, "asymmetry": 0.18, "Vzz_axis": "along b", "isotope": "59Co", "quadrupole_coupling_size_MHz": 66.3, "highest_NQR_line_MHz": 14.2}, "Si": {"Vzz_1e21_V_per_m2": 2.63, "asymmetry": 0.32}}}, "ground_state": {"method": "r²SCAN", "program": "dft", "energy_above_hull_meV_per_atom": 125, "magnetic_order": "antiferromagnetic"}, "notes_on_the_results": {"notes": ["By Löwdin's projections, Co1's d orbitals hold 7.84 electrons, and dxy + dx²−y² − (dxz + dyz)/2 − dz² is +0.09, with z along the axis of Vzz; Co2's d orbitals hold 7.89 electrons, and dxy + dx²−y² − (dxz + dyz)/2 − dz² is +0.08, with z along the axis of Vzz; Co3's d orbitals hold 7.84 electrons, and dxy + dx²−y² − (dxz + dyz)/2 − dz² is +0.08, with z along the axis of Vzz. These counts move charge from anions to cations, so they compare only between sites with like neighbours, and to about 0.03 electron. A positive imbalance makes Vzz more positive, but uneven p orbitals, which aren't counted, often outweigh it.", "At Zr1, Zr2, Zr3 and Si, a coarser mesh of k-points may change the gradient by up to a quarter, or by 0.04 × 10²¹ V/m² where it is small."]}, "run_times": {"this_property": ["r²SCAN single point with electric field gradients, 2 runs (28 atoms, spin-polarised): 1.9 min (132 k-points) and 4.1 min (240 k-points) on 16 vCPUs (AMD EPYC).", "r²SCAN single point (28 atoms, 300 k-points, spin-polarised): 4.3 min on 16 vCPUs (AMD EPYC).", "Together these used 2.7 vCPU-hours."]}}